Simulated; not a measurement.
{"step": "HfCl4* → HfCl3* + Cl*", "face": "HfN(100)", "about": "Part of a network of reactions for the thermal atomic layer deposition of HfN on itself. The slab was cut from the crystal at rev-vdW-DF2's lattice (a = 4.529 Å), and is 6.9 Å thick, with its lowest 50% of atoms held and Hf and N outermost. In rev-vdW-DF2 it had the lowest surface energy of 6 endings with the film's own formula, of 6 low-index faces that aren't polar, each in its smallest cell. In rev-vdW-DF2's tests of this slab with Cl, CO and an adatom, a finer k-mesh than the energies' moved an energy of adsorption by up to 0.02 eV (1.1%), a wider cell (where the site was the same) by 0.01 eV (0.6%), and more held layers by 0.07 eV (3.0%), where the percentages are of those energies' mean size. Its low work function can bring the program's warning of density in the vacuum, but 7.5 Å more vacuum moved the energies of NH₃, NH₂ and Br by at most 0.001 eV (0.1% of their binding). Vibrations are taken on a rigid slab, so by the reduced mass the stretch of a bond to one of its N, other than H's, can be a quarter or more too low.", "method": "Plane-wave PAW DFT in our DFT code. rev-vdW-DF2 made the structures and vibrations, from starts that learned potentials proposed, and r²SCAN+rVV10, optB88-vdW and RPBE are single points on those structures. optB88-vdW is close kin to rev-vdW-DF2, so their agreement shows little, and RPBE has no dispersion, so it binds large fragments too weakly. A star marks what is adsorbed. Each fragment is alone in its cell on a clean face, where a film that grows is crowded and rough. Energies are electronic, with no zero-point energy unless they say so. The slab is Hf40N40, with its lowest 40 atoms held, in a cell of 1.03 nm² by 22.5 Å, with a dipole correction. Its k-mesh is 2×2 shifted for structures and 3×3 for energies, which are extrapolated from a Gaussian smearing of 0.2 eV. Each energy had a search for lower electronic states. rev-vdW-DF2's also tested for a magnet, and the other methods have spin only where it found one. Wavenumbers are with the slab held still, so by the reduced mass the stretch of a bond to one of its atoms is too low, by up to about half where that atom is much the lighter. Reactants and products are each at their lowest found, and apart, from runs that aren't among those timed here. For a metal complex that any cycle doses, a whole silane, H2, O2, O3 and N2O, that is only among the forms in which it lands from the gas. Free molecules and solids were relaxed in rev-vdW-DF2 too, in cells and meshes of their own, and each method has one cutoff for them and the slab. Atoms count as bonded within 1.22 times the sum of their covalent radii plus 0.1 Å, and hollows of different stacking aren't told apart.", "search": "The learned potential PET-MAD began 18 scans and 40 guesses with the bonds half made, and refined the lowest, which it also tried at 24 other places. Another learned potential climbed from 32 copies of the lowest tops. DFT tried 1 of the lowest paths, and a lower one may exist. Moves between sites and conformers are taken to be faster than the step. One calculator jumped between all these structures, which is the likely cause of any warning on its trajectory's energy.", "known_errors": ["Against 15 barriers of small molecules on Ru, Rh, Ir and NiAl, derived from measurements (three are those of functionals that match molecular beams, one of them RPBE), the mean absolute error was 0.41 eV (46% of the mean size) in rev-vdW-DF2, 0.50 (55%) in r²SCAN+rVV10, 0.35 (39%) in optB88-vdW and 0.16 (18%) in RPBE. On average rev-vdW-DF2 put the 7 from the gas 0.56 eV (77%) too low, the 5 splittings on the surface 0.29 eV (31%) too low and the 3 recombinations 0.28 eV (22%) too high. In rev-vdW-DF2, 29 differences between them of over 0.2 eV (0.87 on average) were 58% off, and 86% had the right sign. So rev-vdW-DF2 missed our pass mark (0.2 eV and 25%, with differences under 50% off and 85% right in sign). RPBE met it. Trends between faces are barely tested. No measured case had a halogen, a precursor or a large ligand, or was on Mo or a silicide.", "In all 26 whole reactions that were checked against tabulated enthalpies (of metal halides, carbonyls and RuO₄), all four methods put the way from the gaseous precursor to the film too far uphill, by a mean 1.6 to 1.9 eV a molecule (47% to 57% of the mean size). Their spread doesn't show this error, and how it's shared among the steps is unknown.", "A random 162 steps were searched again on PET-MAD alone, about three times as hard and from another seed. In rev-vdW-DF2 its top was over 0.1 eV lower (about 14% of a typical barrier) in 24, and that much higher in 11. Only 10 of the lower ones were converged saddles that lead to the products, and those were at most 0.5 eV lower.", "As a test of the program alone, VASP made r²SCAN+rVV10 single points on the same structures for 1099 steps of smaller fragments without spin. Its barriers differed from our DFT code's by a mean 0.004 eV (0.6% of their mean size), and by at most 0.03."], "outcome": "The top is a saddle that was converged on DFT's forces, with a negative curvature along its mode. DFT relaxations from its two sides gave the structures before and after it. Those could stop at 0.05 eV/Å, so either may be a shelf and no true minimum.", "top_above_the_reactants_eV": {"rev-vdW-DF2": 1.22, "r²SCAN+rVV10": 1.17, "optB88-vdW": 1.18, "RPBE": 1.16, "range": "0.06 eV, 5% of their mean size (0.05 eV without RPBE)"}, "top_above_the_free_molecule_eV": {"rev-vdW-DF2": -3.14, "r²SCAN+rVV10": -3.82, "optB88-vdW": -3.35, "RPBE": -1.41, "range": "2.41 eV, 82% of their mean size (0.68 eV without RPBE)", "signs": "agree"}, "reaction_energy_eV": {"rev-vdW-DF2": 0.82, "r²SCAN+rVV10": 0.66, "optB88-vdW": 0.76, "RPBE": 0.53, "range": "0.29 eV, 42% of their mean size (0.16 eV without RPBE)", "signs": "agree"}, "rates": {"about": "By transition-state theory, at kT/h over the highest in free energy of the top and the two sides, with no tunnelling, diffusion or count of equivalent paths. Where two fragments meet, a constant is per site, and is to be multiplied by both coverages. The adsorbate's atoms vibrate harmonically on a rigid slab, with imaginary modes and those under 50 cm⁻¹ raised to that, which understates the entropy of what is loosely bound.", "°C": [200, 300, 400], "forward": {"rev-vdW-DF2_zero_point_change_to_the_top_eV": -0.02, "rev-vdW-DF2_prefactor_over_the_top_at_300_°C_per_s": "9.5e+12", "log10_rate_constant_per_s": {"rev-vdW-DF2": [0.2, 2.4, 4.0], "r²SCAN+rVV10": [0.7, 2.9, 4.4], "optB88-vdW": [0.6, 2.8, 4.4], "RPBE": [0.8, 3.0, 4.5], "range": [0.6, 0.6, 0.5], "range_without_RPBE": [0.5, 0.5, 0.4]}}, "backward": {"rev-vdW-DF2_zero_point_change_to_the_top_eV": 0.0, "rev-vdW-DF2_prefactor_over_the_top_at_300_°C_per_s": "1.3e+12", "log10_rate_constant_per_s": {"rev-vdW-DF2": [7.9, 8.7, 9.2], "r²SCAN+rVV10": [6.7, 7.6, 8.3], "optB88-vdW": [7.7, 8.5, 9.0], "RPBE": [5.5, 6.6, 7.4], "range": [2.4, 2.1, 1.8], "range_without_RPBE": [1.2, 1.1, 0.9]}}, "from_the_gas": {"about": "Of an ideal gas that is trapped at every collision, and then either leaves or takes this step, on 15 sites a nm².", "collisions_per_site_and_s_at_10_Pa": [4500.0, 4100.0, 3800.0], "log10_chance_per_collision": {"rev-vdW-DF2": [0.0, 0.0, 0.0], "r²SCAN+rVV10": [0.0, 0.0, 0.0], "optB88-vdW": [0.0, 0.0, 0.0], "RPBE": [0.0, 0.0, 0.0], "range": [0.0, 0.0, 0.0], "range_without_RPBE": [0.0, 0.0, 0.0]}}}, "in_rev-vdW-DF2": {"apart": {"HfCl4*": "Hf to 4 Hf and 1 N; Cl to 1 Hf (×4)", "HfCl3*": "Hf to 4 Hf and 1 N; Cl to 1 Hf (×3)", "Cl*": "Cl to 1 Hf"}, "along_the_path": {"before": {"eV_against_the_top_on_the_structures_mesh": -1.18, "parting_Hf1–Cl5_Å": 2.5, "bonded": "Hf to 4 Hf and 1 N; Cl to 1 Hf (×4)"}, "top": {"eV_against_the_top_on_the_structures_mesh": 0.0, "parting_Hf1–Cl5_Å": 3.7, "bonded": "Hf to 4 Hf and 1 N; Cl to 1 Hf (×3); Cl to 2 Hf"}, "after": {"eV_against_the_top_on_the_structures_mesh": -0.27, "parting_Hf1–Cl5_Å": 5.14, "bonded": "Hf to 4 Hf and 1 N; Cl to 1 Hf (×4)"}}, "at_the_top": {"bonds_to_the_slab_Å": {"Hf1–N(s)": [2.11], "Hf1–Hf(s)": [3.09, 3.1, 3.17, 3.18], "Cl2–Hf(s)": [2.64], "Cl3–Hf(s)": [2.63], "Cl4–Hf(s)": [2.6], "Cl5–Hf(s)": [2.69, 2.82]}, "own_bonds_Å": {"Hf1–Cl2": 2.46, "Hf1–Cl3": 2.49, "Hf1–Cl4": 2.52}, "bader_charge_e": -1.2, "bader_charges_e": {"Hf1": 1.64, "Cl2": -0.69, "Cl3": -0.71, "Cl4": -0.69, "Cl5": -0.73}, "work_function_eV": {"clean": 2.87, "with_it": 3.73}, "d_band_centre_of_the_bonded_atoms_when_clean_eV": 1.44, "moment_of_the_cell_μB": 0.35, "largest_move_of_a_slab_atom_Å": 0.19, "wavenumbers_cm-1": "74i 51 63 81 99 104 128 151 168 169 188 209 244 278 289", "structure_Å": "Hf1 0.00 0.00 2.11; Cl2 2.18 -1.04 2.61; Cl3 -2.12 1.20 2.61; Cl4 -1.20 -2.17 2.57; Cl5 2.61 2.62 2.28; Hf(s) 1.98 -1.03 -0.03; Hf(s) -1.11 -2.07 -0.03; Hf(s) 1.01 2.07 0.03; Hf(s) -2.12 1.04 -0.02; N(s) -0.09 -0.01 0.00; Hf(s) 3.95 3.02 -0.02"}}, "run_times": ["a search for a fragment's poses with the learned potential PET-MAD (85 atoms): 1,210 s on 16 vCPUs (Intel Xeon).", "a search for a step's saddles with the learned potential PET-MAD (85 atoms): 450 s on 16 vCPUs (AMD EPYC).", "rev-vdW-DF2 search for a saddle and its ends in our DFT code, with the learned potential PET-MAD choosing the steps (85 atoms): 1,622 s on 16 vCPUs (Intel Xeon).", "rev-vdW-DF2 relaxation of a slab in our DFT code (80 atoms): 41 s on 16 vCPUs (AMD EPYC).", "rev-vdW-DF2 single point on a slab in our DFT code, with a search for lower electronic states, 3 runs (80 to 85 atoms): 29 to 936 s each on 16 vCPUs (AMD EPYC, Intel Xeon).", "r²SCAN+rVV10 single point on a slab in our DFT code, with a search for lower electronic states, 2 runs (80 to 85 atoms): 399 to 1,093 s each on 16 vCPUs (AMD EPYC, Intel Xeon).", "optB88-vdW single point on a slab in our DFT code, with a search for lower electronic states, 2 runs (80 to 85 atoms): 164 to 656 s each on 16 vCPUs (AMD EPYC, Intel Xeon).", "RPBE single point on a slab in our DFT code, with a search for lower electronic states, 2 runs (80 to 85 atoms): 51 to 1,133 s each on 16 vCPUs (AMD EPYC, Intel Xeon).", "searches for saddles and their ends with a learned potential, and not DFT (85 atoms): 21 s on one shared H100.", "rev-vdW-DF2 force constants of an adsorbate by finite differences in our DFT code (85 atoms): 1,737 s on 16 vCPUs (Intel Xeon)."]}